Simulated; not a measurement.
{"formula": "Na5Nd4Ge4O16F", "space_group": "I-4", "property": "relaxed structure and formation energy", "method": {"name": "r²SCAN", "program": "our DFT code", "known_error": "On compounds of trivalent lanthanides with 4f in the core in our tests, it missed measured volumes by 1.5% and five formation enthalpies by 0.1 eV per atom on average. Its competing phases and elements may have used any of our builds. Put on one zero, their energies agreed within 0.13 meV per atom in nine of ten, but about one magnetic run in fifty ended in another state."}, "notes": ["A learned potential took the relaxation's first steps, and DFT finished it. No distortion of lower symmetry was looked for, except any that an order of spins or orbitals brings, so the crystal may be unstable against one.", "The hull is built from a list of measured and predicted phases of these elements, in the same method. Most of those were relaxed by a learned potential and then loosely by DFT, which in a few left the potential's cell as it was.", "A label such as Na1 counts that element's sites, in the structure's order.", "Our list of phases has no other structure of this formula, so none was compared.", "Nd is calculated as trivalent, with its 4f electrons held in the core, so their moment and levels are left out. Its PAW file is pslibrary's, regenerated with an added f projector that was set by agreement with VASP.", "Holding 4f in the core leaves false steps in formation energy from one lanthanide to the next. In our tests against measurement, and relative to La₂O₃, the sesquioxides in plain r²SCAN are bound too weakly by 0.4 eV for each Pr, 0.25 for Nd and 0.1 for Sm, and too strongly by up to 0.1 for Tb to Er and 0.2 for Tm. Gd's and Lu's, with 4f in the valence, are 0.15 and 0.2 too weak on that scale. The steps are smaller in alloys. The energy above the hull mostly cancels these steps. A frozen 4f shell overstates the lanthanides' contraction. In our r²SCAN tests against measured cells, insulators' volumes were typically 2% too large with Pr or Nd and 1 to 2% too small with Dy to Tm, against 0.5% too large with Y, La or Lu.", "The gap in r²SCAN is usually too narrow, but the 4f levels that are left out, above all Pr's and Tb's, can really lie inside a wide gap, and make the real one narrower still."], "values": {"formation_energy_eV_per_atom": -2.626, "energy_above_hull_meV_per_atom": 4, "band_gap_eV": 4.59, "gap_is_direct": true, "least_direct_gap_eV": 4.59, "density_g_per_cm3": 5.06, "volume_Å3_per_atom": 13.76, "magnetic_order_without_4f_moments": "none", "dimensions_of_bonding": 3, "is_polar": false, "nearest_neighbours_Å": {"Ge–O": 1.74, "Nd–O": 2.34, "Na–O": 2.36, "Nd–F": 2.6}, "neighbours": {"Na1": "8 O (4 at 2.50 and 4 at 3.07 Å) and 2 F at 2.85 Å", "Na2": "6 O (5 at 2.36 to 2.66 and 1 at 3.07 Å) [1 more O at 3.23 Å]", "Nd": "7 O at 2.34 to 2.59 Å and 1 F at 2.60 Å", "Ge": "4 O (1 at 1.74, 2 at 1.75 and 1 at 1.77 Å) [GeO₄ tetrahedron, angles 101 to 113°]", "O1 and O2": "1 Ge at 1.74 to 1.75 Å, 2 Nd at 2.34 to 2.47 Å and 2 Na (1 at 2.50 to 2.66 and 1 at 3.07 Å)", "O3": "1 Ge at 1.75 Å, 3 Na (1 at 2.36, 1 at 2.48 and 1 at 2.57 Å) and 1 Nd at 2.55 Å", "O4": "1 Ge at 1.77 Å, 1 Na at 2.42 Å and 2 Nd at 2.44 and 2.59 Å", "F": "4 Nd at 2.60 Å and 2 Na at 2.85 Å"}, "shortest_distances_of_other_pairs_Å": {"Nd–Ge": 3.08, "Na–Ge": 3.2, "Na–Na": 3.28, "Na–Nd": 3.55, "Nd–Nd": 3.68}, "lowest_mixture_of_other_formulas": [{"formula": "NaNdGeO4", "space_group": "Pnma", "share_of_atoms": 0.933, "formation_energy_eV_per_atom": -2.607, "structure_is_by_analogy": true}, {"formula": "NaF", "space_group": "Fm-3m", "share_of_atoms": 0.067, "formation_energy_eV_per_atom": -2.951, "structure_is_from": "the Materials Project"}], "energy_above_that_mixture_meV_per_atom": 4}, "structure": {"cell": {"a": 12.043, "c": 5.692}, "sites": [["Na", "2a", 0, 0, 0], ["Na", "8g", 0.0873, 0.3953, 0.4749], ["Nd", "8g", 0.1156, 0.8182, 0.4741], ["Ge", "8g", 0.1026, 0.2479, 0.9894], ["O", "8g", 0.0345, 0.2167, 0.7249], ["O", "8g", 0.0463, 0.1731, 0.2234], ["O", "8g", 0.1071, 0.3912, 0.0412], ["O", "8g", 0.2044, 0.7603, 0.078], ["F", "2b", 0, 0, 0.5]], "relaxed_in": "r²SCAN", "before_relaxation": {"source": "a calculated one from the Materials Project", "space_group": "I-4", "cell": {"a": 12.183, "c": 5.74}, "sites": [["Na", "2a", 0, 0, 0], ["Na", "8g", 0.0877, 0.3952, 0.4821], ["Nd", "8g", 0.1154, 0.818, 0.4756], ["Ge", "8g", 0.1034, 0.2471, 0.9896], ["O", "8g", 0.0338, 0.2092, 0.7298], ["O", "8g", 0.0476, 0.1777, 0.2324], ["O", "8g", 0.1081, 0.3912, 0.0283], ["O", "8g", 0.2039, 0.7596, 0.0767], ["F", "2b", 0, 0, 0.5]]}}, "notes_on_the_results": {"notes": ["Through its 8 O and 2 F, Na1 shares faces with 8 Nd, edges with 4 Ge, and corners with 10 Na. Through its 6 O, Na2 shares faces with 2 Nd, edges with 3 Na, 1 Nd and 1 Ge, and corners with 2 Na (Na–O–Na 173 to 175°), 1 Nd and 4 Ge. Through its 7 O and 1 F, Nd shares faces with 4 Na and 2 Nd, edges with 1 Na and 2 Ge, and corners with 1 Na, 3 Nd and 3 Ge. Through its 4 O, Ge shares edges with 2 Na and 2 Nd, and corners with 4 Na and 3 Nd.", "The formation energy is relative to bcc Na, double hcp Nd, diamond Ge, O₂ molecules and F₂ molecules.", "The relaxed crystal is itself among the listed phases, one from the Materials Project, and the Materials Project or the COD lists a sample in its space group.", "No moments survive from a start with parallel spins.", "The band gap is direct, at Γ."]}, "run_times": {"relaxation_and_ground_state": ["The learned potential PET-OMat, first guess at the structure, which DFT may not use (30 atoms): 11 s on 4 vCPUs (AMD EPYC).", "Our DFT code, r²SCAN single point (30 atoms, 24 k-points, spin-polarised): 27 s on 4 vCPUs (AMD EPYC).", "Our DFT code, r²SCAN single point (30 atoms, 81 k-points): 13 s on 16 vCPUs (AMD EPYC).", "Our DFT code, r²SCAN relaxation (30 atoms, 24 k-points, 5 steps): 15 s on 16 vCPUs (AMD EPYC).", "Our DFT code, r²SCAN single point with band energies (30 atoms, 24 k-points, bands at 37 k-points): 18 s on 16 vCPUs (AMD EPYC).", "Our DFT code, r²SCAN single point with band energies (30 atoms, 24 k-points, bands at 3 k-points): 25 s on 4 vCPUs (AMD EPYC).", "Together these used 16 vCPU-minutes."]}}